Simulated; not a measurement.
{"formula": "SrAuF4", "space_group": "I4/mcm", "property": "lattice thermal conductivity", "of": {"temperature_K": 600}, "method": {"name": "the phonons' Boltzmann equation with three-phonon, four-phonon and isotope scattering but none by spins, and wave-like tunnelling between branches, on forces from r²SCAN", "program": "The DFT code, phono3py 4.13 and FourPhonon 1.3, with our own scripts for the force constants", "known_error": "In our tests near 300 K, some in PBEsol, crystals that were too anharmonic for this method or had imaginary modes came out at 0.3 to 4 times the measured value."}, "notes": ["The crystal is taken as perfectly ordered, and any mixing of its elements on one kind of site, as in a solid solution, would usually lower the conductivity, and greatly if their masses differ widely.", "The forces are those of the antiferromagnetic state that was calculated, at 0 K. Heat that the spins carry is left out, and so is their scattering of phonons. That scattering would lower the lattice's part, above all where the spins are disordered. In our test at 300 K, MnF₂, MnO and MnTe, and NiO and Fe₂O₃ with a U, came out at 0.7 to 1.4 times their measured conductivities, but Cr₂O₃ at 3.4 times.", "Wavevectors q are in the reciprocal axes of the conventional cell.", "The values leave out spin–orbit coupling.", "The remaining notes are on the crystal's structure and ground state.", "With spin–orbit coupling a gap in r²SCAN is usually too narrow, so it needn't be nearer the real one than the gap without.", "r²SCAN can choose the wrong magnetic order, or give one to a crystal that really has none."], "caution": "Some of these results are doubtful; see the notes after them.", "values": {"conductivity_W_per_m_K": null}, "structure": {"cell": {"a": 5.825, "c": 11.212}, "sites": [["Sr", "4a", 0, 0, 0.25], ["Au", "4d", 0, 0.5, 0], ["F", "16l", 0.181, 0.681, 0.1336]], "relaxed_in": "r²SCAN", "starting_structure": "a calculated one from the Alexandria database"}, "ground_state": {"method": "r²SCAN", "program": "dft", "energy_above_hull_meV_per_atom": 56, "magnetic_order": "antiferromagnetic"}, "notes_on_the_results": {"notes": ["Those differ slightly, which adds to the error of any difference between the runs, and can by itself fail a check.", "The conductivity isn't settled, since in displacements as large as thermal motion's at 600 K the cubic forces are 34.5% of the harmonic ones, and we trust force constants of the lattice at rest only up to 30%. Its phonons' widths are on average 7.7% of their frequencies. The fitted force constants give no imaginary phonon.", "The solution itself came to 2.00 W/(m K), as a mean over directions. That and the figures below may be far off, and count as no values. In our tests, crystals that were too anharmonic mostly came out at 0.4 to 0.9 times their measured conductivities, but CuI at 4 times. The force constants were fitted to the forces in 40 randomly displaced supercells, with Born charges found by perturbation theory with PBEsol+U, on the crystal as relaxed in that, with a U of 2.5 eV on Au.", "By direction, the solution came to 1.83 W/(m K) in the plane of a and b, and 2.33 along c.", "The heat capacity is 2.54 MJ/(m³ K). In displacements as large as classical thermal motion's, the cubic forces are 35% of the harmonic ones. The strongest bonds set that figure, which says little of a loosely held atom. Over all the modes, most of which carry little heat, the phonons' widths are on average 7.7% of their frequencies. Four-phonon collisions make 18% of the scattering of those that carry the heat.", "Half of the heat is carried by phonons below 39 cm⁻¹, and nine tenths below 126, in a spectrum that reaches 476 and whose widest gap runs from 349 to 382. Half is carried by free paths of over 16 nm, in modes that hold 0.94% of the heat capacity. Half is carried by phonons that are faster than 1.9 km/s, and half by those that live longer than 7.0 ps. These medians follow whichever modes still carry the heat, so more scattering can raise them.", "By frequency, in steps of 25 cm⁻¹ from zero, the shares of the heat are 27, 37, 18, 5, 3, 2, 1, 1, 0 and 1%, with 5% above 250. By branch, counted from the lowest at each wavevector, the first 6 carry 33, 26, 20, 1, 2 and 1%, and the other 30 together 16%.", "These are the 8 modes with the largest shares of the heat on this mesh of 810 wavevectors, each with its number of equivalent wavevectors, its frequency, speed and lifetime, and their joint share: branch 3 at q = (1/9, 0, 0), ×4, 23 cm⁻¹, 3.6 km/s, 24 ps, 3.8%; branch 1 at q = (1/9, 0, 1/5), ×8, 15 cm⁻¹, 1.7 km/s, 58 ps, 3.6%; branch 3 at q = (1/9, 0, 1/5), ×8, 35 cm⁻¹, 3.9 km/s, 10 ps, 3.2%; branch 1 at q = (1/9, 0, 0), ×4, 13 cm⁻¹, 2.0 km/s, 57 ps, 2.9%; branch 2 at q = (1/9, 0, 1/5), ×8, 18 cm⁻¹, 2.1 km/s, 24 ps, 2.2%; branch 2 at q = (1/9, 0, 0), ×4, 13 cm⁻¹, 2.0 km/s, 41 ps, 2.2%; branch 1 at q = (1/9, 1/9, 1/5), ×8, 19 cm⁻¹, 1.8 km/s, 33 ps, 2.0%; branch 3 at q = (0, 0, 1/5), ×2, 24 cm⁻¹, 4.0 km/s, 20 ps, 1.8%. The modes nearest Γ also stand for the longer waves that the mesh misses, so their shares, and those of the lowest frequencies, depend on the mesh. The four-phonon rates are sampled at random, so the lifetime and share of a mode that is scattered mostly that way can be far off.", "It would be 19% higher without four-phonon scattering, the same with one isotope of each element, and the same by relaxation times, which treat every collision as resisting the flow. Tunnelling between modes gives 18% of it, or 0.37 W/(m K), which is left out of the shares of the heat above. Our own correction for the longest sound waves, which phono3py's mesh samples poorly, gives 10% of the conductivity. In grains of 100 nm, whose walls scatter every phonon, it is 1.64 W/(m K), or 82% as much. That includes 0.37 W/(m K) of tunnelling, which was calculated again with the walls' scattering added to the modes' widths. Of the heat in those grains, tunnelling aside, half is carried below 46 cm⁻¹ and nine tenths below 149, and the lowest three branches carry 74%. With tunnelling, the conductivity within such a grain is 1.50 W/(m K) along a, 1.50 along b and 1.92 along c. Tunnelling isn't calculated again for the mean values without four-phonon scattering and with one isotope of each element, but is held at 0.37 W/(m K).", "By the fitted force constants, the lowest optical mode at Γ is 79 cm⁻¹, moving the atoms mostly along c, with 80% of its kinetic energy on Au and 20% on F; and the lowest mode of the waves that double the cell, at q = (1/2, 0, 1/2), is 53 cm⁻¹, with 64% of its kinetic energy on Au, 20% on Sr and 16% on F. A mode can be low because its atoms are heavy, so these shares needn't show which atom is held most loosely.", "At 600 K its phonons are strongly damped. Heat then also shifts their frequencies, which is left out, and can change the value by a third or more.", "A separate calculation of its harmonic spectrum, by frozen waves, found no imaginary mode at its own wavevectors.", "The remaining notes are on the crystal's structure and ground state.", "Without a U, the gap in r²SCAN of a compound with moments on an open d shell can be several times too narrow."]}, "run_times": {"this_property": ["Drawing of randomly displaced supercells: 2 s on 4 vCPUs (Intel Xeon).", "r²SCAN single point, 43 runs (spin-polarised): from 23 s (96 atoms, 6 k-points) to 3.0 min (120 atoms, 2×2×2 k-mesh) on 16 vCPUs, summing to 59 min.", "r²SCAN single point (96 atoms, 6 k-points, spin-polarised): 4.5 min on 16 vCPUs (Intel Xeon).", "PBEsol+U single point, 5 runs (24 atoms, spin-polarised): from 12 s (16 k-points, light settings) to 34 s (100 k-points) on 4 vCPUs (Intel Xeon), summing to 1.8 min.", "PBEsol+U search for the lowest filling of the orbitals, 2 runs (24 atoms, 8 k-points, spin-polarised, light settings): 18 to 31 s each on 4 vCPUs (Intel Xeon).", "PBEsol+U relaxation (24 atoms, 32 k-points, spin-polarised, 5 steps): 19 s on 16 vCPUs (Intel Xeon).", "PBEsol+U single point with band energies, 2 runs (24 atoms, 100 k-points, spin-polarised): 27 s (bands at 43 k-points) and 31 s (bands at 31 k-points) on 16 vCPUs (Intel Xeon).", "PBEsol+U DFPT permittivity and Born charges with their ground state (24 atoms, 75 k-points, further k-points of its own for the field's response, spin-polarised): 56 s on 16 vCPUs (Intel Xeon).", "phono3py and FourPhonon, phonon Boltzmann transport with three-phonon scattering and randomly sampled four-phonon processes, after a fit of force constants to given forces (12 atoms, 810 three-phonon q-points): 3.9 min on 16 vCPUs (AMD EPYC).", "Together these used 19 vCPU-hours."]}}